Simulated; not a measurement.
{"series": "recombinative desorption, as the cover of the other sites changes (reaction: Br* + H* → HBr(g); crystal: Si; face: (001)-2×1; at neighbouring atoms of two dimers in one row (Si–Br and Si–H))", "what_changes": "the cover of the other sites", "about": "These values are gathered from the members' own records, and the series may have further members that aren't given here. A pair of members is compared in the methods that have both. The methods disagree on it if two put it in opposite orders, each by more than any stated margin, and it's otherwise too close to tell if one is within that margin. Signs are counted likewise. A percentage is null where the mean size is within the margin. Agreement between methods doesn't show that they're right.", "quantities": [{"quantity": "the largest rise on the whole way from the reactants to the products, any desorption included, in eV", "methods_and_checks": ["Plane-wave PAW DFT on slabs in the DFT code, with no zero-point terms. A learned potential proposed the structures, r²SCAN+rVV10 converged them, and any other method is a single point on those. This sort of step missed our check against measurements. Against 6 measured barriers to the desorption of H₂ from Si, Ge and diamond, and of HCl and HBr from Ge, with zero-point terms added and the lowest of our mechanisms for each, r²SCAN+rVV10 was off by 0.33 eV on average (15% of their mean size), and too high in 4. On the same structures the error was 0.34 eV (15%) in HSE06-D3(BJ), 0.43 eV (19%) in rev-vdW-DF2, 0.49 eV (21%) in RPBE. Of 8 differences over 0.3 eV between those cases, r²SCAN+rVV10 had the right sign in 8, and was off by 0.63 eV (39%) on average. Most of the references rest on desorption peaks with an assumed prefactor, and are uncertain by about 15%. The largest misses, on diamond, are each for one mechanism. RPBE has no dispersion term, so can put a state that dispersion binds, as it does a large adsorbed molecule, far too high. The methods' agreement is therefore also counted without it."], "members": [{"member": "H", "r²SCAN+rVV10": 3.23, "HSE06-D3(BJ)": 3.27, "rev-vdW-DF2": 3.17, "RPBE": 2.79}, {"member": "none", "note": "No saddle was found.", "r²SCAN+rVV10": 2.86, "HSE06-D3(BJ)": 2.78, "rev-vdW-DF2": 2.41, "RPBE": 2.07}], "agreement": {"margin": 0.03, "all methods but RPBE": {"on_each_member's_sign": {"agree": 2, "disagree": 0}, "on_each_pair's_order": {"agree": 1, "disagree": 0}}, "all methods": {"on_each_member's_sign": {"agree": 2, "disagree": 0}, "on_each_pair's_order": {"agree": 1, "disagree": 0}}, "HSE06-D3(BJ) against r²SCAN+rVV10": {"on_each_member's_sign": {"agree": 2, "disagree": 0}, "on_each_pair's_order": {"agree": 1, "disagree": 0}, "mean_difference": -0.02, "mean_absolute_difference_as_percent_of_the_mean_size": 2.0, "mean_absolute_difference_in_changes_between_members_as_percent_of_their_mean_size": 32.4}, "rev-vdW-DF2 against r²SCAN+rVV10": {"on_each_member's_sign": {"agree": 2, "disagree": 0}, "on_each_pair's_order": {"agree": 1, "disagree": 0}, "mean_difference": -0.255, "mean_absolute_difference_as_percent_of_the_mean_size": 8.4, "mean_absolute_difference_in_changes_between_members_as_percent_of_their_mean_size": 105.4}, "RPBE against r²SCAN+rVV10": {"on_each_member's_sign": {"agree": 2, "disagree": 0}, "on_each_pair's_order": {"agree": 1, "disagree": 0}, "mean_difference": -0.615, "mean_absolute_difference_as_percent_of_the_mean_size": 20.2, "mean_absolute_difference_in_changes_between_members_as_percent_of_their_mean_size": 94.6}}}, {"quantity": "the reaction energy, in eV", "methods_and_checks": ["Plane-wave PAW DFT on slabs in the DFT code, with no zero-point terms. A learned potential proposed the structures, r²SCAN+rVV10 converged them, and any other method is a single point on those. This sort of step missed our check against measurements. Against 6 measured barriers to the desorption of H₂ from Si, Ge and diamond, and of HCl and HBr from Ge, with zero-point terms added and the lowest of our mechanisms for each, r²SCAN+rVV10 was off by 0.33 eV on average (15% of their mean size), and too high in 4. On the same structures the error was 0.34 eV (15%) in HSE06-D3(BJ), 0.43 eV (19%) in rev-vdW-DF2, 0.49 eV (21%) in RPBE. Of 8 differences over 0.3 eV between those cases, r²SCAN+rVV10 had the right sign in 8, and was off by 0.63 eV (39%) on average. Most of the references rest on desorption peaks with an assumed prefactor, and are uncertain by about 15%. The largest misses, on diamond, are each for one mechanism. RPBE has no dispersion term, so can put a state that dispersion binds, as it does a large adsorbed molecule, far too high. The methods' agreement is therefore also counted without it."], "members": [{"member": "H", "r²SCAN+rVV10": 3.23, "HSE06-D3(BJ)": 3.27, "rev-vdW-DF2": 3.17, "RPBE": 2.79}, {"member": "none", "r²SCAN+rVV10": 2.86, "HSE06-D3(BJ)": 2.78, "rev-vdW-DF2": 2.41, "RPBE": 2.07}], "agreement": {"margin": 0.03, "all methods but RPBE": {"on_each_member's_sign": {"agree": 2, "disagree": 0}, "on_each_pair's_order": {"agree": 1, "disagree": 0}}, "all methods": {"on_each_member's_sign": {"agree": 2, "disagree": 0}, "on_each_pair's_order": {"agree": 1, "disagree": 0}}, "HSE06-D3(BJ) against r²SCAN+rVV10": {"on_each_member's_sign": {"agree": 2, "disagree": 0}, "on_each_pair's_order": {"agree": 1, "disagree": 0}, "mean_difference": -0.02, "mean_absolute_difference_as_percent_of_the_mean_size": 2.0, "mean_absolute_difference_in_changes_between_members_as_percent_of_their_mean_size": 32.4}, "rev-vdW-DF2 against r²SCAN+rVV10": {"on_each_member's_sign": {"agree": 2, "disagree": 0}, "on_each_pair's_order": {"agree": 1, "disagree": 0}, "mean_difference": -0.255, "mean_absolute_difference_as_percent_of_the_mean_size": 8.4, "mean_absolute_difference_in_changes_between_members_as_percent_of_their_mean_size": 105.4}, "RPBE against r²SCAN+rVV10": {"on_each_member's_sign": {"agree": 2, "disagree": 0}, "on_each_pair's_order": {"agree": 1, "disagree": 0}, "mean_difference": -0.615, "mean_absolute_difference_as_percent_of_the_mean_size": 20.2, "mean_absolute_difference_in_changes_between_members_as_percent_of_their_mean_size": 94.6}}}]}